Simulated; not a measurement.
{"title": "Diffusion of Rh through WC, by C vacancies", "series": ["Guests in WC, on the C site", "Rh in conducting carbides, on a non-metal's site"], "method": "Plane-wave PAW DFT in our DFT code, in a neutral periodic cell of the ideal crystal, of fixed size, at 0 K, with no zero-point energy or spin–orbit coupling. The learned potential PET-OMat-S 1.0 proposed starting structures, and gives none of the values. r²SCAN relaxed them with quicker settings: a 2×2×2 k-mesh, a smearing of 0.2 eV, coarser grids, larger cores for a host's late metals, and plane waves that fade out around 390 eV. r²SCAN's energies are single points at those structures, on a 6×6×6 mesh (interpolated from a coarser one) with that cutoff at 450 eV and a search for lower electronic and magnetic states, and are extrapolated from a smearing of 0.1 eV to none. PBEsol, RPBE and optB86b-vdW gave single points on the coarse mesh, with spin only where r²SCAN has moments and with those structures stretched to each one's own lattice, and take r²SCAN's correction for the mesh.", "search": "The potential found 12 forms and tried 101 paths between them. r²SCAN then made 21 relaxations, screened the saddles that could matter by single points, and made 22 climbing-image elastic bands, from bent starts. No saddle's vibrations were calculated. The search allows one vacancy, within 5.2 Å of the guest, and at most one host atom on a wrong site, so it leaves out clusters of vacancies. This is diffusion through the perfect lattice, while in a real film grain boundaries are often much faster.", "definitions": "The migration barrier is the highest saddle of the lowest path found on which the guest can travel without end, over the defect's lowest form. The pair has to travel as a whole, so the vacancy must also get round the guest, or leave it and come back. A binding energy is positive where the two attract. The activation energies are the highest saddle over the lone guest on its site, with and without the cost of making the vacancy, and hold at low temperature while few guests are paired. But where a vacancy costs less than the binding energy, most guests on these sites are paired in equilibrium, so the one with equilibrium vacancies counts from the pair, and equals the migration barrier. Clusters aren't allowed for. A guest that prefers another sort of site has to pay that difference too. A removed host atom goes to a reservoir at either of two limits. Each is where the host meets that pure element (body-centred cubic W; diamond) or, if that comes first, where the other element's vacancies cost nothing. Each method has its own limits, which are named as in r²SCAN. These are outer bounds, which ignore antisites, the host's other compounds and any that the guest would form. A relaxation volume is by how much the defect would swell the crystal at a fixed shape (which the bulk modulus also assumes), and directions are on the conventional cell's three axes.", "known_errors": "Against measurements, the main method's activation energies with equilibrium vacancies, taken at a pure element's chemical potential or midway between the two and not at these records' narrower limits, were 51% off on average (2.25 eV, and at worst 101% too high, for Mo in MoSi₂) for 10 cases in TiC, ZrC, NbC, NiAl, MoSi₂, TiSi₂, CoSi₂ and TiN, and 9 were too high. That misses our mark for the values. The other functionals erred alike. The cell's size and the search's limits explain a part. The rest, which wasn't tested, is probably that real samples are off stoichiometry, and diffuse by clusters of defects or along boundaries. So diffusion in a real film may be many decades faster. The barrier wasn't checked apart from the other terms. In tests, a final mesh 1.6 times as dense moved 9 barriers by 0.01 eV on average (0.4% of their size, and 0.03 eV at most), and 21 vacancies' formation energies by 0.03 eV on average (1.4% of their size, and 0.13 eV at most). Cells of twice the size moved 14 barriers by 0.09 eV on average (3.0% of their size, and 0.39 eV at most), and 12 vacancies' formation energies by 0.07 eV on average (2.3% of their size, and 0.29 eV at most). VASP in our DFT code's place moved 7 barriers by 0.01 eV on average (0.3% of their size, and 0.02 eV at most), and 4 vacancies' formation energies by 0.01 eV on average (0.3% of their size, and 0.02 eV at most). The search can miss a lower path or form. Of 53 routes that a test searched again, twice as hard and with other potentials, 4 ended with a saddle or a resting form over 0.1 eV lower, and 2 with one that much higher, by up to 23% of the barrier. Binding energies are less sure in proportion. The denser mesh moved 7 of them by 0.03 eV on average (9% of their size, and 0.06 eV at most), and the larger cells moved 10 by 0.04 eV (10%, and 0.14 eV at most).", "doubts": ["Some of these results are doubtful; see the notes after them."], "host": {"name": "WC", "structure": "WC type", "space_group": "P-6m2 (187)", "r²SCAN lattice constants, Å": [2.913, 2.913, 2.836], "r²SCAN bulk modulus, GPa": 404, "supercell": "128 sites, at least 11.34 Å from their images", "formation energy, eV per atom": {"r²SCAN": -0.23, "PBEsol": -0.25, "RPBE": -0.2, "optB86b-vdW": -0.25}, "r²SCAN mean Bader charges, e": {"W": 1.49, "C": -1.49}, "r²SCAN chemical potentials, in eV from the pure elements'": {"W-rich": {"W": 0.0, "C": -0.46}, "C-rich": {"W": -0.46, "C": 0.0}}}, "values": {"migration barrier, eV": {"r²SCAN": 3.93, "PBEsol": 3.67, "RPBE": 3.57, "optB86b-vdW": 3.68}, "vacancy's formation energy, eV": {"against pure C": {"r²SCAN": 2.63, "PBEsol": 2.65, "RPBE": 2.4, "optB86b-vdW": 2.65}, "W-rich": {"r²SCAN": 2.17, "PBEsol": 2.16, "RPBE": 2.0, "optB86b-vdW": 2.16}, "C-rich": {"r²SCAN": 2.63, "PBEsol": 2.65, "RPBE": 2.4, "optB86b-vdW": 2.65}}, "activation energy with equilibrium vacancies, eV": {"W-rich": {"r²SCAN": 4.94, "PBEsol": 4.67, "RPBE": 4.46, "optB86b-vdW": 4.67}, "C-rich": {"r²SCAN": 5.4, "PBEsol": 5.16, "RPBE": 4.86, "optB86b-vdW": 5.16}}, "binding energy of the lowest pair, eV": {"r²SCAN": 1.16, "PBEsol": 1.16, "RPBE": 1.11, "optB86b-vdW": 1.17}, "activation energy at a fixed concentration of vacancies, eV": {"r²SCAN": 2.77, "PBEsol": 2.51, "RPBE": 2.46, "optB86b-vdW": 2.51}, "r²SCAN binding energy of a pair 5.05 Å apart, partly with the quicker settings, eV": 0.01, "the path's highest hop that moves the guest": {"in which": "the guest moves 0.97 Å", "its top over the lowest pair, eV": {"r²SCAN": 1.27, "PBEsol": 1.18, "RPBE": 1.16, "optB86b-vdW": 1.17}}, "directions": "That barrier is for travel within the (0 0 1) plane or any equivalent. A vacancy that goes further than 5.2 Å from the guest wasn't tried, and might open more directions at that barrier.", "migration barrier in all three dimensions (an upper bound), eV": {"r²SCAN": 5.15, "PBEsol": 5.15, "RPBE": 4.77, "optB86b-vdW": 5.02}, "agreement": "r²SCAN, PBEsol, RPBE and optB86b-vdW put the migration barrier from 3.57 to 3.93 eV, a spread of 9% of r²SCAN's value."}, "rates": {"about": "Each is log₁₀ of a rate in s⁻¹, as ν exp(−E/kT) with that functional's energy. ν is 12 THz, the frequency in a sine-shaped well of the limiting hop's r²SCAN height, length and mass. That leaves out the entropy and the number of equivalent hops, which can add two or more decades, and an error of 0.1 eV is 0.75 decades at 400 °C.", "one pair's passages over the highest saddle": {"100 °C": {"r²SCAN": -40.0, "PBEsol": -36.5, "RPBE": -35.1, "optB86b-vdW": -36.6}, "400 °C": {"r²SCAN": -16.4, "PBEsol": -14.4, "RPBE": -13.6, "optB86b-vdW": -14.5}, "800 °C": {"r²SCAN": -5.4, "PBEsol": -4.2, "RPBE": -3.7, "optB86b-vdW": -4.2}}}, "the lowest form, in r²SCAN": {"form": "The guest lies off the sites, 0.78 Å from the nearest. Empty or shared sites: C (0.8 Å from the guest), W (1.4 Å from the guest), C (3.4 Å from the guest). An atom of W (2.4 Å from the guest) lies off the sites, 2.09 Å from an atom of C.", "guest's nearest atoms' distances, Å": {"W": [2.36, 2.37, 2.38, 2.41, 2.79, 2.82], "C": [2.41, 2.47, 2.54, 3.0, 3.07]}, "guest's Bader charge, e": -0.64, "guest's Bader volume, Å³": 14.5, "guest's moment, μB": 0.0, "relaxation volume, Å³": 11.2, "atoms around the guest (x y z from it, Å)": "W 1.04 0.55 -2.05; W 1.71 0.52 1.56; W -2.10 0.53 0.98; C -0.52 -0.34 2.33; W -0.56 -2.14 0.98; C 0.97 2.21 -0.51; C 2.47 -0.34 -0.49; W -1.96 0.53 -1.92; W -0.49 -2.01 -1.91; C -1.99 2.20 -0.50; C 0.94 -2.88 -0.51; W -0.49 3.02 0.91; W 2.42 -2.06 0.86; C -0.50 -0.32 -3.32; C 0.92 2.27 2.41; C -3.41 -0.32 -0.50; C -1.95 -2.86 -0.49"}, "the highest saddle, in r²SCAN": {"on a hop in which": "an atom of C moves 2.98 Å", "that atom's nearest atoms' distances, Å": {"W": [2.06, 2.09, 2.36, 2.36, 2.37, 2.37], "Rh": [2.09]}, "guest's nearest atoms' distances, Å": {"C": [2.09, 2.35], "W": [2.24, 2.35, 2.35, 2.5, 2.58, 2.58]}, "guest's Bader charge, e": -0.53, "guest's Bader volume, Å³": 13.0, "guest's moment, μB": 0.0, "relaxation volume, Å³": 14.4, "atoms around the guest (x y z from it, Å)": "C 1.78 -1.02 0.40; W -1.68 0.97 -1.11; C 0.13 -0.08 -2.34; W 0.21 -2.11 -1.00; W 1.94 0.87 -1.00; W -1.43 0.82 1.88; W 1.57 0.80 1.89; W 0.09 -1.76 1.89; C -2.88 -0.04 0.44; C -1.40 2.51 0.44; C 1.61 2.47 0.44; C -1.33 -2.62 0.44; C 0.09 -0.05 3.26; W 0.12 3.29 -0.99; W -2.79 -1.75 -0.99"}, "path": {"about": "Energies here are r²SCAN's with the quicker settings, over form A, which is the lowest with the final ones. These hops can be repeated without end, and each round advances the guest by 2.52 Å along [2 1 0] on average.", "forms": {"A": {"energy, eV": 0.0, "form": "The guest lies off the sites, 0.78 Å from the nearest. Empty or shared sites: C (0.8 Å from the guest), W (1.4 Å from the guest), C (3.4 Å from the guest). An atom of W (2.4 Å from the guest) lies off the sites, 2.09 Å from an atom of C."}, "B": {"energy, eV": 0.6, "form": "The guest lies off the sites, 1.04 Å from the nearest. Empty sites: C (1.0 Å from the guest), C (2.0 Å from the guest)."}, "C": {"energy, eV": 0.87, "form": "The guest is on a site of C, 0.36 Å from its centre. Empty site: C (2.8 Å from the guest)."}, "D": {"energy, eV": 3.43, "form": "The guest is on a site of C, 0.31 Å from its centre. Empty or shared sites: C (2.6 Å from the guest), C (2.7 Å from the guest). An atom of C (3.1 Å from the guest) lies off the sites, 1.57 Å from an atom of C."}}, "hops": [{"from": "B", "to": "C", "in which": "the guest moves 0.97 Å", "top, eV": 1.27}, {"from": "C", "to": "D", "in which": "an atom of C moves 1.66 Å", "top, eV": 3.75}, {"from": "D", "to": "C", "in which": "an atom of C moves 1.66 Å", "top, eV": 3.75}, {"from": "C", "to": "C", "in which": "an atom of C moves 2.98 Å", "top, eV": 3.88}, {"from": "C", "to": "B", "in which": "the guest moves 0.97 Å", "top, eV": 1.27}, {"from": "B", "to": "B", "in which": "the guest moves 1.02 Å", "top, eV": 1.09}]}, "notes_on_the_results": {"doubts": ["A host atom's hop limits the path, and atoms can take wrong sites well under its top. Cycles with two host atoms on wrong sites weren't tried, so the barrier is an upper bound.", "The host's atoms are arranged otherwise in the lowest pair than round the lone vacancy. The other methods take r²SCAN's choice for each, which may itself make their binding energies differ."]}, "run_times": ["r²SCAN relaxation of the perfect supercell, in our DFT code (128 atoms): 47 s on 16 vCPUs (AMD EPYC).", "r²SCAN single points at the full cutoff, on the fine mesh with a search for lower electronic states, and on the coarse mesh, in our DFT code, 2 runs (127 to 128 atoms): 473 to 643 s each on 16 vCPUs (AMD EPYC).", "single points in PBEsol, RPBE, optB86b-vdW, in our DFT code, 2 runs (127 to 128 atoms): 90 to 138 s each on 8 vCPUs (AMD EPYC).", "relaxations of a reference crystal or molecule in each functional, in our DFT code, 8 runs (1 to 8 atoms): 5 to 17 s each on 8 vCPUs (AMD EPYC).", "a search for forms and paths with the learned potential PET-OMat-S 1.0, which only proposes structures (127 atoms): 1,152 s on 8 vCPUs (AMD EPYC).", "a stretch of the search for the lowest path, which is many r²SCAN relaxations and elastic bands, in our DFT code (127 atoms): 973 s on one H100.", "r²SCAN single points at the full cutoff, on the fine mesh with a search for lower electronic states, and on the coarse mesh, in our DFT code, 6 runs (127 to 128 atoms): 23 to 30 s each on one H100.", "single points in PBEsol, RPBE, optB86b-vdW, in our DFT code, 2 runs (127 to 128 atoms): 10 to 32 s each on one H100.", "a search for single sites' forms with the learned potential PET-OMat-S 1.0, which only proposes structures, 2 runs (127 to 128 atoms): 57 to 397 s each on 4 vCPUs (AMD EPYC, Intel Xeon).", "r²SCAN relaxations of one site, in our DFT code, 2 runs (127 to 128 atoms): 54 to 195 s each on 8 vCPUs (AMD EPYC, AMD EPYC 9755)."]}